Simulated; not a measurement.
{"formula": "Cs2Hg6S7", "space_group": "P4_2nm", "property": "relaxed structure and ground state", "method": {"name": "r²SCAN+D3", "program": "dft", "in_general": "The crystal is relaxed with density functional theory in a plane-wave PAW code, using r²SCAN+D3, with spin. That is r²SCAN, a meta-GGA functional, with the D3(BJ) correction for dispersion forces. DFT starts from a learned potential's guess (PET-MAD or PET-OMat) where that lies near the starting structure, and from the starting structure too where the guess goes far. A few collinear magnetic orders are tried wherever a moment survives, and the relaxation keeps the starting symmetry unless such an order lowers it. All this is at 0 K, for perfectly ordered crystals, without zero-point energy, spin–orbit coupling or a Hubbard U. D3 adds an attraction between pairs of atoms, whose strength goes by their elements and their numbers of neighbours. It is used with Becke–Johnson damping and without its three-body term. D4 has one, but its pair terms differ too, since they depend on charges and have other fitted numbers. In the binding between layers, chains or molecules, that difference outweighed the triples in about half of 38 crystals that we compared. For some elements the pairs' strength can change abruptly with the number of neighbours, which put steps of up to 75 meV per atom in the energies of their measured crystals as we scaled the cells. Such steps turned up with Cr, Mn, Fe, Co, Ni, Ge, Mo, Tc, Ru, Pd, In, Sn, W, Re, Tl and Pb, though seldom with some of them."}, "structure": {"cell": {"a": 14.036, "c": 4.177}, "sites": [["Cs", "4c", 0.1694, 0.1694, 0], ["Hg", "4c", 0.4017, 0.4017, 0.1092], ["Hg", "8d", 0.0745, 0.6523, 0.008], ["S", "2a", 0, 0, 0.2858], ["S", "4c", 0.3164, 0.3164, 0.5038], ["S", "8d", 0.021, 0.3068, 0.5072]], "relaxed_in": "r²SCAN+D3", "starting_structure": "a measured one from the Crystallography Open Database", "before_relaxation": {"space_group": "P4_2nm", "cell": {"a": 14.063, "c": 4.189}, "sites": [["Cs", "4c", 0.1689, 0.1689, 0], ["Hg", "4c", 0.4008, 0.4008, 0.1013], ["Hg", "8d", 0.0741, 0.6525, 0.0085], ["S", "2a", 0, 0, 0.2851], ["S", "4c", 0.3172, 0.3172, 0.5038], ["S", "8d", 0.0207, 0.308, 0.5071]]}}, "values": {"volume_Å3_per_atom": 27.43, "density_g_per_cm3": 6.84, "formation_energy_eV_per_atom": -0.544, "band_gap_eV": 0.98, "least_direct_gap_eV": 0.98, "magnetic_order": "none"}, "measured": ["Measured at 215 K: a = 14.063 Å and c = 4.189 Å (Bugaris and Ibers, Acta Crystallographica E, 2008; COD 2219453). The relaxed volume is 0.7% smaller. In the measured cell, the relaxed fractional coordinates put every atom within 0.04 Å of its measured place."], "notes_on_the_results": {"notes": ["Relaxed Cs₂Hg₆S₇: space group P4_2nm, 30 atoms in the primitive cell, 27.43 Å³ per atom, 6.84 g/cm³", "Neighbours: Cs has 7 S at 3.51 to 3.60 Å. Hg1 has 3 S (1 at 2.36, 1 at 2.37 and 1 at 3.04 Å, the nearest two 170° apart) [HgS₃, flat, with angles of 89, 100 and 170°; 3 more S at 3.40 to 3.43 Å]. Hg2 has 4 S at 2.48 to 2.77 Å [HgS₄, with angles of 96, 104, 110 and 121°]. S1 has 2 Hg at 2.37 Å (111° apart) and 2 Cs at 3.57 Å. S2 has 4 Hg (1 at 2.36, 2 at 2.77 and 1 at 3.04 Å) and 2 Cs at 3.58 and 3.60 Å. S3 has 3 Hg (1 at 2.48, 1 at 2.54 and 1 at 2.55 Å) and 2 Cs at 3.51 and 3.54 Å. The shortest Hg–Hg distance is 3.89 Å.", "Formation energy: −0.544 eV per atom, from bcc Cs (space group Im-3m), solid Hg (space group R-3m) and orthorhombic S₈ (space group Fddd).", "Magnetism: no moments survive from a start with parallel spins.", "Band gap (r²SCAN+D3): 0.98 eV, direct, at Γ."]}, "run_times": {"this_calculation": ["r²SCAN+D3 single point, 2 runs (30 atoms): 49 s (48 k-points) and 53 s (12 k-points, spin-polarised) on 4 vCPUs (AMD EPYC).", "r²SCAN+D3 single point (30 atoms, 81 k-points): 32 s on 16 vCPUs (Intel Xeon).", "r²SCAN+D3 relaxation (30 atoms, 20 k-points, 6 steps): 40 s on 16 vCPUs (Intel Xeon).", "r²SCAN+D3 single point with band energies (30 atoms, 32 k-points, bands at 45 k-points): 62 s on 16 vCPUs (AMD EPYC).", "r²SCAN+D3 single point with band energies (30 atoms, 32 k-points, bands at 3 k-points): 33 s on 4 vCPUs (AMD EPYC).", "s-dftd3, D3 dispersion energies at several volumes (30 atoms): 1 s on 4 vCPUs (AMD EPYC).", "Together these used 45 vCPU-minutes."]}}